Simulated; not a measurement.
{"film": "Ru", "face": "Ru(0001)", "precursor": "Ru(acac)2(CO)2", "co_reactants": ["CH3CH2OH"], "abbreviations": {"Hacac": "acetylacetone (enol), C5H8O2", "acac": "acetylacetonate, C5H7O2"}, "about": "A calculated cycle of thermal atomic layer deposition (ALD), in growth on one face of the film itself, so it says nothing of nucleation on another material. Its values are calculated, and use a measurement only where they say so. The precursor and the process may never have been tried, and volatility wasn't calculated. * marks an adsorbed species, (g) a gas and (s) a solid. Formulas show which atoms are joined, and no multiple bonds.", "caveat": "In rev-vdW-DF2's tests of this slab with Cl, CO and an adatom, a finer k-mesh than the energies' moved an energy of adsorption by up to 0.01 eV (0.5%), a wider cell (where the site was the same) by 0.01 eV (0.6%), and more held layers by 0.07 eV (3.3%), where the percentages are of those energies' mean size.", "series": ["Thermal ALD on Ru(0001) with CH3CH2OH, in which the metal's precursor changes", "Thermal ALD on Ru(0001) from Ru(acac)2(CO)2, in which the co-reactant changes", "Thermal ALD from Ru(acac)2(CO)2 and CH3CH2OH, in which the film or its face changes"], "conditions": "Ru(acac)2(CO)2 at 10 Pa for 2 s, then CH3CH2OH at 100 Pa for 10 s, each followed by 5 s in vacuum.", "method": {"slab": "The slab was cut from the crystal at rev-vdW-DF2's lattice (a = 2.711, c = 4.276 Å), and is 6.4 Å thick, with its lowest 50% of atoms held.", "dft": "Plane-wave PAW DFT in our DFT code. Each adsorbed fragment and each step was calculated alone on a slab about 11 to 14 Å wide. Learned potentials proposed poses and paths, and rev-vdW-DF2 gave the structures and the adsorbates' harmonic vibrations. r²SCAN+rVV10, optB88-vdW and RPBE are single points on those. optB88-vdW is close kin to rev-vdW-DF2, so their agreement shows little. RPBE has no dispersion, and can leave a molecule unbound on those structures, which acts as a false barrier to its landing, so its kinetics means little for bulky precursors.", "network": "The steps were listed by rule: the loss of each ligand, the scissions of small fragments, chosen transfers of H and of ligands, and the ways to volatile products. A step outside that list may be faster. A metal complex or silane that any of our cycles doses is taken only in the pose in which it lands, even where a step makes it on the face. Some have a form that is lower by 0.2 to about 2 eV, so such a step can be far too slow. A larger ligand breaks down only by the one or two routes that a rough search with the learned potential PET-MAD found easiest, and takes H in one order. That choice matters: for one Ru precursor, adding other cycles' carbon fragments cut the growth 7 to 600 times, and the precursor's own deposition thousands of times.", "rates": "Harmonic transition-state theory, on the adsorbates' own modes less a saddle's lowest, with those under 50 cm⁻¹ raised to that, and ideal gases with their full entropy. There's no tunnelling, and equivalent paths count once. Diffusion and a molecule's landing in its adsorbed state are assumed to have no barrier. An atom joins or leaves a solid, with no barrier, as a bare adatom. On a flat face a lone one usually lies well above the solid, so the last ligand may leave more easily at a real step or island. A metal atom can also do so with one of the face's O, as at a kink, and in a further run with one halogen. Either can give etching, which may or may not be real. Where DFT's layers of a compound film's own elements, or of Al or Zn, gather into islands, atoms also pass straight between those and the solids, which can speed etching as well as growth, though a step's values are a lone adatom's. Other atoms first have to leave theirs.", "simulation": "Our own mean-field rate equations, with 15 sites a nm² and nothing fitted to measurements, ran from the clean face for up to 100 cycles. Residues can go on building up for thousands, so even a growth that isn't marked as still changing may later fall, or stop. By-products never return, one with a metal, Si or B but no C or H leaves no faster than its vapour pressure in that functional allows (where it isn't also a reactant, and the calculated solids and 100 Pa of O2 can make it up; RPBE's is often many powers of ten above the others', and can give false etching), and the face keeps its structure. In a cycle, residues stay on top and block the face, and a solid that their chemical potentials favour is only noted. The precursor was also run by itself, on the steps that all its cycles on this face share, and once more with its metal's carbides, nitrides, oxides and phosphides free to grow and one atomic layer of the film within reach. Any carbon of its own can also become graphite, with no barrier, in a third such run, and in no other. In those three its own O, and its N except on a nitride, are crowded as its other fragments are. No other solid has a surface of its own, so the model can miss the growth of an oxide that ends a real window. The cycles ended sooner only where they repeated exactly, or were very slow to integrate. Any others are marked as still changing if their deposit varied by over 5% plus 0.005 atoms a nm² in the last 30, unless they swing. A swing's mean can depend on the time steps. Bare foreign adatoms that are under 1e-20 a site name no solid, unless the face also holds islands of them, or bare carbon chains.", "crowding": "A fragment's binding weakens as in DFT's layers of it, or of one with the same two or more atoms other than H, and steeply beyond the densest, which a small cell can make too sharp for a large ligand. Any other, and NH3, is raised by the layer's spreading pressure times its van der Waals footprint, and if it's volatile by at most its binding. Any attraction in DFT's layers is left out, unless single atoms gather into islands. A gas with a calculated vapour pressure counts as volatile above 1e-4 Pa, a sharp switch that can itself start or stop the growth. Only this cycle's own layers lend their curves, so another cycle on this face may crowd the same fragment differently. A molecule that may lie on top of the layer takes almost no room, so one that evaporates slowly can pile up past a layer. A metal complex's saddle is raised as its reactants are, and any other by the mean of its two sides. There are no hydrogen bonds between unlike species, so NH3 and H2O are hindered too much. In 5678 of our rev-vdW-DF2 calculations of a fragment or a saddle in a layer of another, made after this rule was chosen, the mean rise was 0.52 eV, and 0.80 eV by this rule, whose mean error was 0.50 eV (77% of the rises' mean size). 40% of those layers were of O, CO, Cl or F, and 75% on pure metals. A full layer can jam, since a step's products need their whole size in it, which can give a false lack of growth. Growth can be very sensitive to those sizes: making one residue 7% smaller cut one cycle's a hundredfold, and giving fragments that differ only in H their own sizes, in place of one, moved some onsets by over 200 K, in several functionals alike. The model also assumes that H crowds only H, that bare metal atoms crowd only each other, that a co-reactant's own O, N, halogen, Si, B, Al or Zn species crowd only each other (but for O beside a halide or oxide precursor), and that all the rest crowd each other. In DFT's layers those groups do crowd each other. The assumption stands in for a real layer's defects and for reactions on top of it, so the groups' amounts can add up to more than a real face holds. One further run has a single group. Where a layer was calculated in two cells, and its lone fragment binds more strongly in the wider one than in the narrower, that gain is left out, as is any smaller repulsion."}, "checks_against_measurements": ["This model missed our pass mark against published processes (70% of each outcome right, and temperatures within 50 K, better than guessing their median and 75% in order). So did an earlier version, whose cases guided its changes. It ran at its own doses, on flat faces, and is fitted to no case, but wasn't built blind to any. Growth counted, self-limited or not, at any temperature that the paper tried, unless one foreign solid stayed favoured. The figures are rev-vdW-DF2's. Its new cases are too few for a pass. Of 6 processes that grew the metal, it grew it in 3, but all of those are just old cases with one more dose. In 6 that grew an oxide or a nitride, it grew no metal, but nothing else either. For 7 precursors, its temperatures of decomposition were a mean 219 K from the published ones (42% of the absolute temperature; +162 K with its sign), or 120 K (23%; +40 K) if their carbon can become graphite, against 85 K for guessing their median. Many of the published ones are only upper bounds, and one is disputed. On the old cases, which are no test of the changes, it grew the metal in 19 of the 24 that did (RPBE in 4, and rev-vdW-DF2 in 2 if every adsorbate crowds every other), and wrongly in 3 of the 11 that didn't. It was off by 78 K (16%; +58 K) in 18 lowest reported temperatures of growth, against 47 K for guessing, and by 267 K (50%; +255 K) in 8 of decomposition, or 126 K (24%; +37 K) with graphite, against 86 K. Temperatures outside 50 to 650 °C count as those ends, and without graphite 9 of the 15 precursors didn't decompose below 650 °C. Most of the processes that grew the metal burn the ligands of Ru, Rh or Ir, and none confirms the model's growth from a chloride, or of a silicide or an aluminide.", "Against the tabulated enthalpies of 26 whole reactions of 12 precursors (halides, carbonyls and RuO₄), for each molecule of precursor, the mean absolute error was 1.57 eV (47% of the mean size) in rev-vdW-DF2, 1.59 (47%) in r²SCAN+rVV10, 1.94 (57%) in optB88-vdW and 1.76 (52%) in RPBE. Every one was too far uphill in every method, so the methods' spread doesn't show this error. VASP repeated three of them in all but RPBE, and was a further 0.05 to 0.36 eV uphill (2% to 13% of the error). In rev-vdW-DF2, 93 differences between them of over 0.3 eV (5.1 on average) were 15% off, and 95% had the right sign. So rev-vdW-DF2 missed our pass mark (0.5 eV and 15%). For 3 that burn two precursors' ligands, the mean absolute error was 5.53 eV (8.9% of the mean size) in rev-vdW-DF2, 4.46 (7.1%) in r²SCAN+rVV10, 5.67 (9.1%) in optB88-vdW and 4.88 (7.8%) in RPBE. So rev-vdW-DF2 missed our pass mark (the same).", "Against 15 barriers of small molecules on Ru, Rh, Ir and NiAl, derived from measurements (three are those of functionals that match molecular beams, one of them RPBE), the mean absolute error was 0.41 eV (46% of the mean size) in rev-vdW-DF2, 0.50 (55%) in r²SCAN+rVV10, 0.35 (39%) in optB88-vdW and 0.16 (18%) in RPBE. On average rev-vdW-DF2 put the 7 from the gas 0.56 eV (77%) too low, the 5 splittings on the surface 0.29 eV (31%) too low and the 3 recombinations 0.28 eV (22%) too high. In rev-vdW-DF2, 29 differences between them of over 0.2 eV (0.87 on average) were 58% off, and 86% had the right sign. So rev-vdW-DF2 missed our pass mark (0.2 eV and 25%, with differences under 50% off and 85% right in sign). RPBE met it. Trends between faces are barely tested. No measured case had a halogen, a precursor or a large ligand, or was on Mo or a silicide.", "Against 9 binding energies of H, O and small molecules on Ru, Rh and Ir, derived from measurements, the mean absolute error was 0.33 eV (29% of the mean size) in rev-vdW-DF2, 0.49 (43%) in r²SCAN+rVV10, 0.33 (29%) in optB88-vdW and 0.29 (25%) in RPBE. In rev-vdW-DF2, all of them were too strong. RPBE's error is mostly that of NH₃ and two alkanes, which it binds too weakly or not at all. In rev-vdW-DF2, 7 differences between them of over 0.2 eV (0.61 on average) were 25% off, and 100% had the right sign. So rev-vdW-DF2 missed our pass mark (0.2 eV and 25%, with differences under 50% off and 85% right in sign). Trends between faces are barely tested. No measured case had a halogen, a precursor or a large ligand, or was on Mo or a compound."], "this_network": {"fragments": 70, "steps": {"with a saddle": 101, "with no saddle on their lowest proposed path": 4, "with an estimated top": 1}, "layers": 11}, "how_steps_are_given": "Each functional's list is the reaction energy and the barrier (electronic, in eV), and log10 of the rate constant per second at 200, 300 and 400 °C. All are for the bare face, and count from reactants that lie apart, so crowding changes them. A rate is the constant times each reactant's coverage, and a landing's is for one site at its dose's pressure. The bonds and the prefactor are rev-vdW-DF2's, and the prefactor goes with the electronic barrier at 300 °C. The lists of fastest steps rank only scissions, chosen transfers and desorption, and not additions or most other reverse steps, which may be faster.", "cycle": {"simulation": "rev-vdW-DF2's at 400 °C", "outcome": "no growth of Ru, with solid C favoured", "route": "A closed route for one unit of film, which doesn't run at any useful rate. It's pieced together from the commonest steps in any of that simulation's cycles, with a preference for taking up a co-reactant and for ordinary by-products.", "net": {"reaction": "Ru(acac)2(CO)2(g) + 11 CH3CH2OH(g) → Ru(s) + 11 CH3CHO(g) + 6 C2H4(g) + 6 H2O(g)", "electronic energy, and free energy at 200, 300 and 400 °C with each gas at 1 bar, in eV": {"rev-vdW-DF2": [9.41, -0.54, -2.3, -4.06], "r²SCAN+rVV10": [10.81, 0.86, -0.91, -2.66], "optB88-vdW": [9.35, -0.6, -2.37, -4.12], "RPBE": [6.6, -3.35, -5.12, -6.87]}, "agreement": "The functionals agree on the sign at 300 °C, where they differ by up to 4.21 eV, or 157% of its mean size.", "by_other_methods": {"about": "Enthalpy at 298 K, partly from measurement. The gases and the solid's free atoms are in each method, in Gaussians, with rev-vdW-DF2's vibrations. The atoms condense by their elements' measured enthalpies of sublimation (CRC Handbook, 2000), and a compound forms from its elements in rev-vdW-DF2. It has no spin–orbit coupling, whose lowering of a heavy atom would put deposition further downhill. No rate or simulation uses it. Against the tabulated enthalpies of 12 reductions of gaseous halides and oxides by H₂, the mean absolute error was 0.46 eV (20% of the mean size) in ωB97M-V, 0.55 (23%) in ωB97M(2) and 0.35 (15%) in CCSD(T). So ωB97M-V missed our pass mark (0.5 eV and 15%). On the 26 reactions by which the slabs' methods were checked, the mean absolute error was 0.72 eV (21% of the mean size) in ωB97M-V, 0.85 (25%) in ωB97M(2) and 0.32 (9.4%) in CCSD(T). On the 3 that burn ligands, the mean absolute error was 1.68 eV (2.7% of the mean size) in ωB97M-V, 1.68 (2.7%) in ωB97M(2) and 0.32 (2.1%) in CCSD(T) (on the 1 that gave a value). No scored case had Rh or Ir.", "enthalpy_at_25_°C_eV": {"CCSD(T)": 7.5, "ωB97M-V": 7.49, "ωB97M(2)": 8.23}}}, "doses": [{"dose": "Ru(acac)2(CO)2", "sum": "Ru(acac)2(CO)2(g) + 10 CHC* → Ru(s) + 6 C2H4(g) + 10 C2* + 6 O*", "steps": [{"step": "Ru(acac)2(CO)2(g) → Ru(acac)2(CO)2*", "rev-vdW-DF2": [-2.88, 0.0, 3.6, 3.6, 3.6], "r²SCAN+rVV10": [-3.7, 0.0, 3.6, 3.6, 3.6], "optB88-vdW": [-2.76, 0.0, 3.6, 3.6, 3.6], "RPBE": [0.52, 0.52, -9.6, -8.7, -8.1]}, {"step": "Ru(acac)2(CO)2* → Ru(CH3C(O)CHC(CH2)O)(acac)(CO)2* + H*", "rev-vdW-DF2": [-1.63, 0.04, 13.0, 13.1, 13.1], "r²SCAN+rVV10": [-1.8, 0.05, 13.0, 13.1, 13.1], "optB88-vdW": [-1.52, 0.07, 13.0, 13.0, 13.0], "RPBE": [-0.78, 0.06, 13.0, 13.0, 13.1], "bonds_at_the_saddle": "C–H 1.41 Å", "log10_prefactor": 13.4}, {"step": "Ru(CH3C(O)CHC(CH2)O)(acac)(CO)2* → Ru(acac)(CO)2* + CH3C(O)CHC(CH2)O*", "note": "Its lowest proposed path had no saddle. Any further barrier is the height of a pose on that path over the lowest one.", "rev-vdW-DF2": [-0.63, 0.51, 7.4, 8.4, 9.0], "r²SCAN+rVV10": [-0.58, 0.58, 6.7, 7.7, 8.5], "optB88-vdW": [-0.45, 0.52, 7.3, 8.3, 8.9], "RPBE": [-0.52, 0.57, 6.7, 7.8, 8.5], "log10_prefactor": 12.8}, {"step": "Ru(acac)(CO)2* → Ru(acac)(CO)* + CO*", "rev-vdW-DF2": [0.14, 0.37, 10.6, 11.3, 11.9], "r²SCAN+rVV10": [0.18, 0.37, 10.5, 11.3, 11.8], "optB88-vdW": [-0.04, 0.27, 11.5, 12.1, 12.5], "RPBE": [-0.89, 0.07, 13.0, 13.1, 13.1], "bonds_at_the_saddle": "Ru–C 2.89 Å", "log10_prefactor": 14.5}, {"step": "Ru(acac)(CO)* → Ru(acac)* + CO*", "rev-vdW-DF2": [0.16, 0.18, 10.5, 10.7, 10.9], "r²SCAN+rVV10": [0.18, 0.18, 11.6, 11.6, 11.6], "optB88-vdW": [0.14, 0.27, 9.5, 9.9, 10.2], "RPBE": [0.0, 0.83, 3.6, 5.0, 6.0], "bonds_at_the_saddle": "Ru–C 2.34 Å", "log10_prefactor": 12.3}, {"step": "Ru(acac)* → Ru(CH3C(O)CHC(CH2)O)* + H*", "rev-vdW-DF2": [-0.72, 0.23, 10.7, 10.9, 11.0], "r²SCAN+rVV10": [-0.91, 0.08, 12.4, 12.2, 12.1], "optB88-vdW": [-0.56, 0.43, 8.6, 9.2, 9.5], "RPBE": [0.11, 1.06, 1.9, 3.6, 4.8], "bonds_at_the_saddle": "C–H 1.39 Å", "log10_prefactor": 12.9}, {"step": "Ru(CH3C(O)CHC(CH2)O)* → Ru* + CH3C(O)CHC(CH2)O*", "rev-vdW-DF2": [-0.05, 0.51, 7.1, 8.0, 8.7], "r²SCAN+rVV10": [-0.1, 0.51, 7.1, 8.0, 8.7], "optB88-vdW": [0.04, 0.51, 7.1, 8.0, 8.7], "RPBE": [0.18, 0.55, 6.7, 7.7, 8.4], "bonds_at_the_saddle": "Ru–O 2.33 Å", "log10_prefactor": 12.5}, {"step": "CH3C(O)CHC(CH2)O* → CH2C(O)CHC(CH2)O* + H*", "times": "2", "rev-vdW-DF2": [-0.6, 0.17, 11.9, 12.1, 12.2], "r²SCAN+rVV10": [-0.65, 0.18, 11.8, 12.0, 12.1], "optB88-vdW": [-0.53, 0.25, 11.0, 11.3, 11.5], "RPBE": [-0.47, 0.27, 10.9, 11.2, 11.4], "bonds_at_the_saddle": "C–H 1.44 Å", "log10_prefactor": 13.5}, {"step": "CH2C(O)CHC(CH2)O* → CH2C(O)CHC(CH)O* + H*", "times": "2", "rev-vdW-DF2": [0.43, 0.96, 4.6, 6.2, 7.2], "r²SCAN+rVV10": [0.42, 0.98, 4.4, 6.0, 7.1], "optB88-vdW": [0.56, 1.09, 3.3, 5.0, 6.3], "RPBE": [0.59, 1.13, 2.9, 4.7, 6.0], "bonds_at_the_saddle": "C–H 1.65 Å", "log10_prefactor": 14.6}, {"step": "CH2C(O)CHC(CH)O* → CH2C(O)CHC(C)O* + H*", "times": "2", "rev-vdW-DF2": [-0.2, 0.45, 9.4, 10.1, 10.6], "r²SCAN+rVV10": [-0.29, 0.41, 9.9, 10.5, 10.9], "optB88-vdW": [-0.16, 0.5, 8.9, 9.7, 10.2], "RPBE": [-0.2, 0.45, 9.4, 10.1, 10.5], "bonds_at_the_saddle": "C–H 1.62 Å", "log10_prefactor": 14.0}, {"step": "CH2C(O)CHC(C)O* → CH2C(CH)O* + CCO*", "times": "2", "rev-vdW-DF2": [0.13, 0.92, 5.1, 6.7, 7.9], "r²SCAN+rVV10": [0.21, 1.06, 3.6, 5.5, 6.9], "optB88-vdW": [0.12, 0.91, 5.2, 6.8, 8.0], "RPBE": [-0.25, 0.66, 7.9, 9.1, 9.9], "bonds_at_the_saddle": "C–C 1.93 Å", "log10_prefactor": 14.9}, {"step": "CH2C(CH)O* → CH2C(C)O* + H*", "times": "2", "rev-vdW-DF2": [-0.27, 0.37, 10.2, 10.7, 11.1], "r²SCAN+rVV10": [-0.33, 0.36, 10.3, 10.8, 11.2], "optB88-vdW": [-0.23, 0.41, 9.7, 10.3, 10.8], "RPBE": [-0.22, 0.41, 9.7, 10.3, 10.8], "bonds_at_the_saddle": "C–H 1.61 Å", "log10_prefactor": 14.0}, {"step": "CH2C(C)O* → CCO* + CH2*", "times": "2", "rev-vdW-DF2": [-0.27, 0.54, 8.8, 9.7, 10.3], "r²SCAN+rVV10": [-0.24, 0.63, 7.9, 9.0, 9.7], "optB88-vdW": [-0.24, 0.61, 8.1, 9.1, 9.8], "RPBE": [-0.49, 0.41, 10.3, 10.9, 11.3], "bonds_at_the_saddle": "C–C 1.91 Å", "log10_prefactor": 14.5}, {"step": "CHC* → C2* + H*", "times": "4", "rev-vdW-DF2": [0.48, 1.31, 0.7, 2.9, 4.5], "r²SCAN+rVV10": [0.42, 1.31, 0.7, 2.9, 4.5], "optB88-vdW": [0.52, 1.35, 0.3, 2.6, 4.2], "RPBE": [0.55, 1.37, 0.0, 2.4, 4.0], "bonds_at_the_saddle": "C–H 1.60 Å", "log10_prefactor": 14.4}, {"step": "CH2* → CH* + H*", "times": "2", "rev-vdW-DF2": [-0.59, 0.07, 12.9, 12.9, 13.0], "r²SCAN+rVV10": [-0.65, 0.06, 13.0, 13.0, 13.0], "optB88-vdW": [-0.57, 0.08, 12.7, 12.8, 12.8], "RPBE": [-0.55, 0.07, 12.8, 12.9, 12.9], "bonds_at_the_saddle": "C–H 1.50 Å", "log10_prefactor": 13.5}, {"step": "CH* → C* + H*", "times": "2", "rev-vdW-DF2": [0.05, 0.84, 5.2, 6.6, 7.6], "r²SCAN+rVV10": [-0.04, 0.82, 5.4, 6.8, 7.8], "optB88-vdW": [0.11, 0.9, 4.6, 6.1, 7.2], "RPBE": [0.12, 0.9, 4.7, 6.2, 7.2], "bonds_at_the_saddle": "C–H 1.62 Å", "log10_prefactor": 14.1}, {"step": "CHC* + H* → CH2C*", "times": "6", "rev-vdW-DF2": [0.1, 0.9, 3.8, 5.4, 6.6], "r²SCAN+rVV10": [0.18, 0.94, 3.3, 5.1, 6.3], "optB88-vdW": [-0.03, 0.91, 3.7, 5.4, 6.6], "RPBE": [-0.05, 0.89, 3.9, 5.6, 6.8], "bonds_at_the_saddle": "C–H 1.48 Å", "log10_prefactor": 13.4}, {"step": "CH2C* + H* → CH2CH*", "times": "6", "rev-vdW-DF2": [0.52, 0.62, 6.5, 7.7, 8.5], "r²SCAN+rVV10": [0.57, 0.66, 6.1, 7.3, 8.2], "optB88-vdW": [0.5, 0.62, 6.5, 7.7, 8.5], "RPBE": [0.49, 0.6, 6.7, 7.8, 8.6], "bonds_at_the_saddle": "C–H 1.52 Å", "log10_prefactor": 13.1}, {"step": "CH2CH* + H* → C2H4*", "times": "6", "rev-vdW-DF2": [0.31, 0.59, 6.7, 7.9, 8.7], "r²SCAN+rVV10": [0.35, 0.62, 6.4, 7.6, 8.4], "optB88-vdW": [0.27, 0.59, 6.7, 7.9, 8.7], "RPBE": [0.28, 0.58, 6.8, 8.0, 8.7], "bonds_at_the_saddle": "C–H 1.57 Å", "log10_prefactor": 13.1}, {"step": "C2H4* → C2H4(g)", "times": "6", "rev-vdW-DF2": [1.45, 1.45, 1.4, 4.1, 6.0], "r²SCAN+rVV10": [1.72, 1.72, -1.5, 1.7, 3.9], "optB88-vdW": [1.28, 1.28, 3.3, 5.6, 7.3], "RPBE": [0.53, 0.53, 11.2, 12.2, 12.9], "log10_prefactor": 16.9}, {"step": "CO* + C* → CCO*", "times": "2", "rev-vdW-DF2": [0.63, 1.01, 1.9, 3.7, 5.0], "r²SCAN+rVV10": [0.81, 1.11, 0.8, 2.9, 4.3], "optB88-vdW": [0.62, 1.05, 1.4, 3.4, 4.7], "RPBE": [0.59, 1.03, 1.7, 3.6, 4.9], "bonds_at_the_saddle": "C–C 1.76 Å", "log10_prefactor": 12.6}, {"step": "CCO* → C2* + O*", "times": "6", "rev-vdW-DF2": [-0.15, 1.95, -8.1, -4.7, -2.2], "r²SCAN+rVV10": [-0.38, 1.96, -8.2, -4.7, -2.3], "optB88-vdW": [-0.06, 2.05, -9.2, -5.5, -2.9], "RPBE": [0.3, 2.32, -12.1, -7.9, -5.0], "bonds_at_the_saddle": "C–O 1.78 Å", "log10_prefactor": 12.5}, {"step": "Ru* → Ru(s)", "reaction_energy_eV": {"rev-vdW-DF2": -1.34, "r²SCAN+rVV10": -1.37, "optB88-vdW": -1.26, "RPBE": -1.24}}]}, {"dose": "CH3CH2OH", "sum": "11 CH3CH2OH(g) + 10 C2* + 6 O* → 11 CH3CHO(g) + 6 H2O(g) + 10 CHC*", "steps": [{"step": "CH3CH2OH(g) → CH3CH2OH*", "times": "11", "rev-vdW-DF2": [-0.83, 0.0, 5.1, 5.0, 5.0], "r²SCAN+rVV10": [-1.02, 0.0, 5.1, 5.0, 5.0], "optB88-vdW": [-0.88, 0.0, 5.1, 5.0, 5.0], "RPBE": [-0.03, 0.0, 1.5, 1.7, 1.8]}, {"step": "CH3CH2OH* → CH3CH2O* + H*", "times": "11", "rev-vdW-DF2": [-0.75, 0.72, 7.4, 8.4, 9.0], "r²SCAN+rVV10": [-0.83, 0.77, 6.9, 7.9, 8.6], "optB88-vdW": [-0.7, 0.77, 6.9, 7.9, 8.6], "RPBE": [-0.54, 0.85, 6.0, 7.1, 8.0], "bonds_at_the_saddle": "O–H 1.43 Å", "log10_prefactor": 14.7}, {"step": "CH3CH2O* → CH3CHO* + H*", "times": "11", "rev-vdW-DF2": [0.01, 0.74, 6.4, 7.6, 8.3], "r²SCAN+rVV10": [-0.02, 0.75, 6.2, 7.4, 8.2], "optB88-vdW": [0.1, 0.82, 5.5, 6.8, 7.7], "RPBE": [0.2, 0.87, 5.0, 6.4, 7.3], "bonds_at_the_saddle": "C–H 1.56 Å", "log10_prefactor": 14.0}, {"step": "CH3CHO* → CH3CHO(g)", "times": "11", "rev-vdW-DF2": [1.22, 1.22, 5.4, 7.5, 9.0], "r²SCAN+rVV10": [1.44, 1.44, 3.1, 5.6, 7.4], "optB88-vdW": [1.21, 1.21, 5.5, 7.6, 9.1], "RPBE": [0.2, 0.2, 13.0, 13.1, 13.1], "log10_prefactor": 18.3}, {"step": "C2* + H* → CHC*", "times": "10", "rev-vdW-DF2": [-0.48, 0.82, 4.7, 6.3, 7.4], "r²SCAN+rVV10": [-0.42, 0.89, 4.1, 5.7, 6.9], "optB88-vdW": [-0.52, 0.83, 4.7, 6.3, 7.3], "RPBE": [-0.55, 0.82, 4.8, 6.3, 7.4], "bonds_at_the_saddle": "C–H 1.60 Å", "log10_prefactor": 13.5}, {"step": "H* + O* → OH*", "times": "6", "rev-vdW-DF2": [0.73, 1.64, -3.7, -0.7, 1.5], "r²SCAN+rVV10": [0.81, 1.77, -5.1, -1.8, 0.5], "optB88-vdW": [0.7, 1.64, -3.7, -0.7, 1.5], "RPBE": [0.67, 1.62, -3.5, -0.5, 1.6], "bonds_at_the_saddle": "O–H 1.33 Å", "log10_prefactor": 13.8}, {"step": "OH* + H* → H2O*", "times": "6", "rev-vdW-DF2": [0.53, 1.34, -0.1, 2.3, 4.0], "r²SCAN+rVV10": [0.62, 1.49, -1.8, 0.9, 2.8], "optB88-vdW": [0.49, 1.33, 0.0, 2.4, 4.1], "RPBE": [0.28, 1.17, 1.7, 3.8, 5.3], "bonds_at_the_saddle": "O–H 1.45 Å", "log10_prefactor": 14.0}, {"step": "H2O* → H2O(g)", "times": "6", "rev-vdW-DF2": [0.61, 0.61, 9.0, 9.9, 10.6], "r²SCAN+rVV10": [0.74, 0.74, 7.6, 8.8, 9.6], "optB88-vdW": [0.61, 0.61, 9.0, 10.0, 10.6], "RPBE": [0.17, 0.17, 13.0, 13.1, 13.1], "log10_prefactor": 15.3}]}]}, "competing_reactions": {"fastest_steps_of_each_reactant_and_ligand": {"Ru(acac)2(CO)2*": [{"step": "Ru(acac)2(CO)2* → Ru(CH3C(O)CHC(CH2)O)(acac)(CO)2* + H*", "values": "as above"}, {"step": "Ru(acac)2(CO)2* → Ru(acac)2(CO)* + CO*", "rev-vdW-DF2": [-1.41, 0.1, 11.3, 11.6, 11.8], "r²SCAN+rVV10": [-1.51, 0.24, 9.8, 10.4, 10.8], "optB88-vdW": [-1.33, 0.02, 12.2, 12.3, 12.4], "RPBE": [-0.73, 0.04, 12.0, 12.2, 12.3], "bonds_at_the_saddle": "Ru–C 2.38 Å", "log10_prefactor": 12.5}, {"step": "Ru(acac)2(CO)2* → Ru(acac)(CO)2* + acac*", "note": "Its top is the highest of several saddles.", "rev-vdW-DF2": [-1.73, 0.7, 5.7, 7.0, 8.0], "r²SCAN+rVV10": [-1.67, 0.76, 5.0, 6.5, 7.6], "optB88-vdW": [-1.52, 0.62, 6.5, 7.7, 8.6], "RPBE": [-0.88, 0.78, 4.8, 6.3, 7.4], "bonds_at_the_saddle": "Ru–O 2.09 Å", "log10_prefactor": 13.2}, {"step": "Ru(acac)2(CO)2* → Ru(acac)2(CO)2(g)", "rev-vdW-DF2": [2.88, 2.88, -10.0, -4.5, -0.7], "r²SCAN+rVV10": [3.7, 3.7, -18.8, -11.7, -6.8], "optB88-vdW": [2.76, 2.76, -8.8, -3.5, 0.2], "RPBE": [-0.52, 0.0, 13.0, 13.1, 13.1], "log10_prefactor": 20.8}], "CH3CH2OH*": [{"step": "acac* + CH3CH2OH* → Hacac* + CH3CH2O*", "rev-vdW-DF2": [-0.16, 0.08, 13.0, 12.9, 12.9], "r²SCAN+rVV10": [-0.16, 0.15, 12.2, 12.3, 12.3], "optB88-vdW": [-0.15, 0.11, 12.7, 12.6, 12.6], "RPBE": [-0.06, 0.21, 11.7, 11.8, 11.9], "bonds_at_the_saddle": "O–H 1.15 Å, O–H 1.29 Å", "log10_prefactor": 13.6}, {"step": "CH3CH2OH* → CH3CH2OH(g)", "rev-vdW-DF2": [0.83, 0.83, 8.0, 9.4, 10.3], "r²SCAN+rVV10": [1.02, 1.02, 6.0, 7.8, 9.0], "optB88-vdW": [0.88, 0.88, 7.5, 9.0, 10.0], "RPBE": [0.03, 0.03, 13.0, 13.1, 13.1], "log10_prefactor": 16.7}, {"step": "CH3CH2OH* → CH3CH2O* + H*", "values": "as above"}], "acac*": [{"step": "acac* + CH3CH2OH* → Hacac* + CH3CH2O*", "values": "as above"}, {"step": "acac* → CH3C(O)CHC(CH2)O* + H*", "rev-vdW-DF2": [-0.54, 0.24, 12.0, 12.2, 12.4], "r²SCAN+rVV10": [-0.72, 0.12, 13.0, 13.1, 13.1], "optB88-vdW": [-0.45, 0.34, 11.0, 11.4, 11.7], "RPBE": [-0.41, 0.34, 11.0, 11.4, 11.7], "bonds_at_the_saddle": "C–H 1.43 Å", "log10_prefactor": 14.4}], "CO*": [{"step": "CO* → CO(g)", "rev-vdW-DF2": [2.03, 2.03, -5.3, -1.7, 0.8], "r²SCAN+rVV10": [2.22, 2.22, -7.3, -3.4, -0.6], "optB88-vdW": [1.99, 1.99, -4.8, -1.3, 1.1], "RPBE": [1.65, 1.65, -1.2, 1.7, 3.7], "log10_prefactor": 16.2}, {"step": "CO* → C* + O*", "rev-vdW-DF2": [-0.25, 2.03, -8.7, -5.1, -2.5], "r²SCAN+rVV10": [-0.44, 2.07, -9.1, -5.4, -2.8], "optB88-vdW": [-0.18, 2.13, -9.8, -5.9, -3.2], "RPBE": [0.21, 2.42, -12.9, -8.5, -5.4], "bonds_at_the_saddle": "C–O 1.77 Å", "log10_prefactor": 12.8}]}, "the_precursor_alone": {"about": "One dose and purge of the precursor on the clean face at 400 °C, in rev-vdW-DF2's simulation.", "gases_given_off_less_taken_up_per_nm2": {"H2(g)": 13, "CO(g)": 11, "Ru(acac)2(CO)2(g)": -1.9}, "left_on_each_nm2": {"C2*": 5.2, "C*": 0.55, "CHC*": 0.12, "CH*": 0.067}, "one_of_its_routes": "Ru(acac)2(CO)2(g) → Ru(s) + 6 CO(g) + 7 H2(g) + 3 C2*", "steps": [{"step": "Ru(acac)2(CO)2(g) → Ru(acac)2(CO)2*", "values": "as above"}, {"step": "Ru(acac)2(CO)2* → Ru(CH3C(O)CHC(CH2)O)(acac)(CO)2* + H*", "values": "as above"}, {"step": "Ru(CH3C(O)CHC(CH2)O)(acac)(CO)2* → Ru(acac)(CO)2* + CH3C(O)CHC(CH2)O*", "values": "as above"}, {"step": "Ru(acac)(CO)2* → Ru(acac)(CO)* + CO*", "values": "as above"}, {"step": "Ru(acac)(CO)* → Ru(acac)* + CO*", "values": "as above"}, {"step": "Ru(acac)* → Ru(CH3C(O)CHC(CH2)O)* + H*", "values": "as above"}, {"step": "Ru(CH3C(O)CHC(CH2)O)* → Ru* + CH3C(O)CHC(CH2)O*", "values": "as above"}, {"step": "CH3C(O)CHC(CH2)O* → CH2C(O)CHC(CH2)O* + H*", "times": "2", "values": "as above"}, {"step": "CH2C(O)CHC(CH2)O* → CH2C(O)CHC(CH)O* + H*", "times": "2", "values": "as above"}, {"step": "CH2C(O)CHC(CH)O* → CH2C(O)CHC(C)O* + H*", "times": "2", "values": "as above"}, {"step": "CH2C(O)CHC(C)O* → CH2C(CH)O* + CCO*", "times": "2", "values": "as above"}, {"step": "CH2C(CH)O* → CH2C(C)O* + H*", "times": "2", "values": "as above"}, {"step": "CH2C(C)O* → CCO* + CH2*", "times": "2", "values": "as above"}, {"step": "CCO* → CO* + C*", "times": "4", "rev-vdW-DF2": [-0.63, 0.38, 9.0, 9.6, 10.0], "r²SCAN+rVV10": [-0.81, 0.31, 9.7, 10.2, 10.6], "optB88-vdW": [-0.62, 0.43, 8.4, 9.2, 9.7], "RPBE": [-0.59, 0.44, 8.4, 9.1, 9.6], "bonds_at_the_saddle": "C–C 1.76 Å", "log10_prefactor": 13.0}, {"step": "CO* → CO(g)", "times": "6", "values": "as above"}, {"step": "CH2* → CH* + H*", "times": "2", "values": "as above"}, {"step": "Ru* → Ru(s)", "values": "as above"}, {"step": "CH* + C* → CHC*", "times": "3", "rev-vdW-DF2": [0.3, 1.35, -1.4, 1.1, 2.9], "r²SCAN+rVV10": [0.41, 1.48, -2.8, 0.0, 1.9], "optB88-vdW": [0.32, 1.36, -1.5, 1.1, 2.8], "RPBE": [0.26, 1.31, -0.9, 1.5, 3.2], "bonds_at_the_saddle": "C–C 2.12 Å", "log10_prefactor": 13.0}, {"step": "CHC* → C2* + H*", "times": "3", "values": "as above"}, {"step": "C* + H* → CH*", "rev-vdW-DF2": [-0.05, 0.79, 4.9, 6.4, 7.5], "r²SCAN+rVV10": [0.04, 0.86, 4.2, 5.8, 7.0], "optB88-vdW": [-0.11, 0.79, 5.0, 6.4, 7.5], "RPBE": [-0.12, 0.78, 5.1, 6.6, 7.6], "bonds_at_the_saddle": "C–H 1.62 Å", "log10_prefactor": 13.4}, {"step": "2 H* → H2*, with no saddle by assumption", "times": "7", "note": "Many starts of H2* fell apart as they relaxed on the learned potential PET-MAD, so the simulation lets it split and rejoin with no saddle, beside any path that has one. DFT didn't test that.", "reaction_energy_eV": {"rev-vdW-DF2": 0.71, "r²SCAN+rVV10": 0.77, "optB88-vdW": 0.67, "RPBE": 0.66}}, {"step": "H2* → H2(g)", "times": "7", "rev-vdW-DF2": [0.52, 0.52, 9.1, 9.9, 10.5], "r²SCAN+rVV10": [0.69, 0.69, 7.3, 8.5, 9.3], "optB88-vdW": [0.44, 0.44, 9.9, 10.6, 11.1], "RPBE": [0.28, 0.28, 11.6, 12.0, 12.3], "log10_prefactor": 14.5}]}, "by_thermodynamics": {"about": "Each reactant's most favourable overall reaction by itself or with the film, whatever its rate, among the calculated solids and this network's gases, by rev-vdW-DF2's free energy at 300 °C.", "Ru(acac)2(CO)2": {"reaction": "Ru(acac)2(CO)2(g) → Ru(s) + 11/2 C(s) + 3 CO2(g) + 7/2 CH4(g)", "electronic energy, and free energy at 200, 300 and 400 °C with each gas at 1 bar, in eV": {"rev-vdW-DF2": [-3.04, -6.67, -7.35, -8.02], "r²SCAN+rVV10": [-2.85, -6.47, -7.16, -7.82], "optB88-vdW": [-2.87, -6.49, -7.18, -7.85], "RPBE": [-3.36, -6.99, -7.67, -8.34]}, "agreement": "The functionals agree on the sign at 300 °C, where they differ by up to 0.51 eV, or 7% of its mean size."}, "CH3CH2OH": {"reaction": "CH3CH2OH(g) → 1/2 CO2(g) + 3/2 CH4(g)", "electronic energy, and free energy at 200, 300 and 400 °C with each gas at 1 bar, in eV": {"rev-vdW-DF2": [-0.68, -1.36, -1.48, -1.6], "r²SCAN+rVV10": [-0.68, -1.36, -1.48, -1.6], "optB88-vdW": [-0.71, -1.4, -1.52, -1.63], "RPBE": [-0.92, -1.61, -1.72, -1.84]}, "agreement": "The functionals agree on the sign at 300 °C, where they differ by up to 0.24 eV, or 15% of its mean size."}}, "decomposition_in_the_gas": {"method": "Single points in Gaussian bases in our DFT code, on PBE0-D3(BJ) structures, for the single steps that a search with the learned potential OrbMol-v2 found likeliest. Saddles have transition-state theory's rates, and bonds that break without one a ceiling, from rejoining at every collision. The rates are for 10 Pa of the vapour in 100 Pa of N2, and are forward ones alone, so less is lost where the products rejoin. Surfaces, chains and routes of several steps aren't counted, and can be far faster. Against 5 measured rates of silanes' and aluminium alkyls' eliminations at high pressure, the rates were off by a mean factor of 18.1 in ωB97M-V, 19.8 in PBE0-D3(BJ) and 86.0 in r²SCAN-D4. As free-energy barriers, in ωB97M-V, 8 differences between them of over 0.2 eV (0.68 on average) were 29% off, and 100% had the right sign. So ωB97M-V missed our pass mark (tenfold, with differences under 50% off and 85% right in sign). No transition metal's rate was checked, nor the slowing at low pressure. These rates aren't in the simulation.", "Ru(acac)2(CO)2": {"fastest_at_400_°C": "Ru(acac)2(CO)2 → Ru(acac)2(CO) + CO", "log10 of a ceiling on the calculated channels' forward rate per second at 200, 300 and 400 °C": {"ωB97M-V": [0.8, 3.8, 5.8], "PBE0-D3(BJ)": [-1.2, 2.2, 4.5], "r²SCAN-D4": [-3.8, 0.0, 2.6], "ωB97M(2)": [-1.1, 2.2, 4.6], "CCSD(T)": [-0.4, 2.8, 5.1]}}, "CH3CH2OH": {"fastest_at_400_°C": "CH3CH2OH → C2H4 + H2O", "log10 of the calculated channels' forward rate per second at 200, 300 and 400 °C": {"ωB97M-V": [-16.4, -11.2, -7.5], "PBE0-D3(BJ)": [-16.1, -10.9, -7.2], "r²SCAN-D4": [-14.7, -9.7, -6.2], "ωB97M(2)": [-16.9, -11.6, -7.8], "CCSD(T)": [-17.1, -11.8, -7.9]}}}}, "simulated_growth": {"about": "Simulated every 25 °C. Growth is the metal's atoms a nm² in the last cycle, and counts from 0.15. It's unlimited, as in chemical vapour deposition, if it's over 30 or if a dose of the precursor by itself still deposits over a quarter as much after 200 to 1,900 s of it, on the shared steps, which lack any traps or routes that this cycle's add. That deposit may then still be changing, by tenfold or more. What one reactant deposits otherwise is named at about that share, and etching is a net loss of the metal. Such rates assume an endless supply of gas. Self-limited growth needn't be saturated, since the cycle may clear the residues that stop a reactant by itself. A window is where growth is self-limited, the metal's share of the deposit is within 9 at.% of the film's, the precursor doesn't go on depositing with its residues, and no foreign solid is named. One is named only if it's favoured at the end of every dose (in unlimited growth, of the precursor's), among the elements and the incomplete set of compounds, nearly all binary, that were calculated. The face also has to hold over one atom a nm² of each of its foreign elements, even if only in whole ligands, so a solid may be favoured within a window too. Of several, the one that gains most for each of its atoms is named, though another may be more stable. All four functionals put every checked deposition from a halide, a carbonyl or RuO4 too far uphill, by about half of its enthalpy's mean size, so a lack of growth, or etching, may be false even where they agree.", "doubt": "The precursor's carbon has no sink in the model's main runs, so any that stays shuts the face, and limits the growth by assumption. A lack of deposition by the precursor alone, or a window's upper end, is therefore no sign that it's stable. In the other limit, if its carbon can also become graphite with no barrier, which may be too easy, the precursor alone first goes on depositing at 175 °C in rev-vdW-DF2. Only bare C atoms and chains become graphite, so any other fragments can jam the face, and delay that by over 100 K.", "rev-vdW-DF2": {"outcomes": {"50 to 650 °C": "no growth of Ru, with solid C favoured"}, "°C": [100, 150, 200, 250, 300, 350, 400], "Ru in a cycle": [0, 0, 0, 0, 0, 0, 0], "Ru from the precursor alone, with no sink for its carbon": [0, 0, 0, 0, 0, 0, 0], "Ru from the precursor alone, if its residues can form solids, and its carbon graphite, with no barrier": [0, 0.061, 2.5, 49, 460, 2900, 14000], "C left in broken ligands by its first dose": [12, 14, 18, 14, 12, 12, 11], "at_400_°C_where_the_cycles_give_no_growth": {"left_on_each_nm2": {"C2*": 5.9, "C*": 0.14, "CHC*": 0.073}}}, "r²SCAN+rVV10": {"outcomes": {"50 to 650 °C": "no growth of Ru, with solid C favoured"}, "°C": [100, 150, 200, 250, 300, 350, 400], "Ru in a cycle": [0, 0, 0, 0, 0, 0, 0], "Ru from the precursor alone, with no sink for its carbon": [0, 0, 0, 0, 0, 0, 0], "Ru from the precursor alone, if its residues can form solids, and its carbon graphite, with no barrier": [0, 0.011, 0.47, 11, 160, 1400, 8300], "C left in broken ligands by its first dose": [13, 12, 16, 16, 12, 12, 12], "at_400_°C_where_the_cycles_give_no_growth": {"left_on_each_nm2": {"C2*": 6.1, "CHC*": 0.11, "CH*": 0.073, "C*": 0.071}}}, "optB88-vdW": {"outcomes": {"50 to 650 °C": "no growth of Ru, with solid C favoured"}, "°C": [100, 150, 200, 250, 300, 350, 400], "Ru in a cycle": [0, 0, 0, 0, 0, 0, 0], "Ru from the precursor alone, with no sink for its carbon": [0, 0, 0, 0, 0, 0, 0], "Ru from the precursor alone, if its residues can form solids, and its carbon graphite, with no barrier": [0, 0.21, 8.0, 130, 960, 4900, 22000], "C left in broken ligands by its first dose": [12, 15, 17, 12, 12, 11, 11], "at_400_°C_where_the_cycles_give_no_growth": {"left_on_each_nm2": {"C2*": 5.6, "C*": 0.32, "CHC*": 0.053}, "most_limiting_step": "C2H2* → C2H2(g), in the dose and purge of CH3CH2OH. Its barrier on the bare face is 3.00 eV. Made ten times faster both ways, it raises the growth a few cycles later from 2.3e-06 to 0.0042, the most of 6 tried that pile up no residue. Over the last 20 of 200 more cycles the mean growth is 0.0059 with that haste, and 2.3e-06 without."}}, "RPBE": {"outcomes": {"50 to 500 °C": "no growth of Ru", "525 to 650 °C": "no growth of Ru, with solid C favoured"}, "°C": [100, 150, 200, 250, 300, 350, 400], "Ru in a cycle": [0, 0, 0, 0, 0, 0, 0], "Ru from the precursor alone, with no sink for its carbon": [0, 0, 0, 0, 0, 0, 0], "Ru from the precursor alone, if its residues can form solids, and its carbon graphite, with no barrier": [0, 0, 0, 0, 0, 0, 0], "C left in broken ligands by its first dose": [0, 0, 0, 0, 0, 0, 0], "at_400_°C_where_the_cycles_give_no_growth": {"left_on_each_nm2": {"C*": 0.45, "O*": 0.16}, "most_limiting_step": "Ru(acac)2(CO)2* → Ru(CH3C(O)CHC(CH2)O)(acac)(CO)2* + H*, in the dose and purge of Ru(acac)2(CO)2. Its barrier on the bare face is 0.06 eV. Made ten times faster both ways, it raises the growth a few cycles later from 8.7e-08 to 1.6e-07, the most of 47 tried that pile up no residue. Over the last 20 of 200 more cycles the mean growth is 9.5e-08 with that haste, and 5.2e-08 without."}}, "rev-vdW-DF2, if every adsorbate crowds every other": {"50 to 650 °C": "no growth of Ru, with solid C favoured"}}, "one_simulated_cycle": {"about": "Cycle 100 of rev-vdW-DF2's simulation at 400 °C, on each nm². Only the largest amounts are given.", "doses": [{"dose": "Ru(acac)2(CO)2", "gases_given_off_less_taken_up": {"H2(g)": 0.017}, "left_after_its_purge": {"C2*": 5.9, "C*": 0.14, "CHC*": 0.052}}, {"dose": "CH3CH2OH", "gases_given_off_less_taken_up": {"CH3CH2OH(g)": -0.081, "H2(g)": 0.073, "CH3CHO(g)": 0.07, "CH2CHOH(g)": 0.0055}, "left_after_its_purge": {"C2*": 5.9, "C*": 0.14, "CHC*": 0.073}}]}, "simulated_window_up_to_400_°C": {"rev-vdW-DF2": "none", "r²SCAN+rVV10": "none", "optB88-vdW": "none", "RPBE": "none", "agreement": "No functional has one.", "rev-vdW-DF2, if every adsorbate crowds every other": "none"}}